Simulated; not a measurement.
{"formula": "Ba(BF4)(PF6)", "space_group": "P-62m", "property": "large polarons", "method": {"name": "r²SCAN, by Fröhlich's model and Feynman's solution of it, from the band masses, the Born charges and the vibrations at Γ", "program": "dft", "known_error": "In our tests on six simple semiconductors and halides, the electrons' coupling lay within 20% of the value that follows from measurements in five (listed by Devreese, arXiv:cond-mat/0004497) and was half of it in CuCl (whose measured phonon we took from memory), and holes, edges of d or f bands and compounds of Pb, Bi or Po weren't tested."}, "notes": ["Masses are in electron masses, at the polar phonons' energy from each band edge, and α is the Fröhlich coupling. The model leaves out short-range forces, which can trap a carrier whatever its α.", "The remaining notes are on the crystal's structure and ground state.", "The gap of a halide in r²SCAN is typically 25 to 35% too narrow, by our tests."], "caution": "Some of these results are doubtful; see the notes after them.", "structure": {"cell": {"a": 10.407, "c": 6.171}, "sites": [["Ba", "1a", 0, 0, 0], ["Ba", "2d", "1/3", "2/3", 0.5], ["B", "3g", 0.2486, 0, 0.5], ["P", "3f", 0.5623, 0, 0], ["F", "3f", 0.4098, 0, 0], ["F", "3f", 0.7174, 0, 0], ["F", "6i", 0.1717, 0, 0.3148], ["F", "6k", 0.1264, 0.39, 0.5], ["F", "12l", 0.1276, 0.6276, 0.1861]], "relaxed_in": "r²SCAN", "starting_structure": "a calculated one from the Materials Project"}, "values": {"electron_frohlich_coupling": null, "electron_polaron_binding_meV": null, "electron_polaron_mass_m_e": null, "hole_frohlich_coupling": null, "hole_polaron_binding_meV": null, "hole_polaron_mass_m_e": null, "mean_longitudinal_polar_phonon_meV": null}, "ground_state": {"method": "r²SCAN", "program": "dft", "energy_above_hull_meV_per_atom": 0, "magnetic_order": "none"}, "notes_on_the_results": {"notes": ["A vibration at Γ is imaginary, at 38i cm⁻¹, so the crystal would distort. That vibration's kinetic energy is 99% F.", "ε∞ is 1.85. What follows is for the undistorted crystal, and leaves out any vibration that stays imaginary with the long wave's own field. By the others, 1/ε∞ − 1/ε₀, as a mean over directions, is 0.340. The longitudinal polar modes that screen most lie between 9 and 139 meV. One mean stands for them only roughly. Of all this, only ε∞ counts as a value.", "Electrons, at Γ: the conductivity mass is 0.65, and α uses ⟨√m⟩² = 0.65. Summed over the polar modes, α is 6.08, and with a mean phonon of 35 meV the length √(ħ/2mω) is 12.9 Å. The polaron is bound by 241 meV, and its mass is 4.7. The polaron's binding and mass are unsure, since so strongly coupled a carrier may well trap itself and hop, which a large polaron's model doesn't describe. None of these numbers for the electrons counts as a value, since the crystal would distort.", "Holes, at Γ: the conductivity mass is 13, and α uses ⟨√m⟩² = 12, over 2 bands. Summed over the polar modes, α is 26.07, and with a mean phonon of 35 meV the length √(ħ/2mω) is 3.0 Å. The polaron is bound by 2640 meV, and its mass is 160000. The bands' mixing, which is left out, would make the polaron heavier. By direction and band, the masses run from about 5.1 to 28 or more, so one mass stands for them only roughly. The polaron's binding and mass are unsure, since so strongly coupled a carrier may well trap itself and hop, which a large polaron's model doesn't describe. None of these numbers for the holes counts as a value, since the crystal would distort, and since in r²SCAN another valley at H, or a flat stretch of the band, lies within 0.05 eV of their edge, and the model leaves that out."]}, "run_times": {"this_property": ["r²SCAN DFPT Γ-point phonons, permittivity and Born charges with their ground state (39 atoms, 36 k-points, further k-points of its own for the field's response): 2.6 min on 16 vCPUs (AMD EPYC).", "r²SCAN single point with band energies, 4 runs (39 atoms, 36 k-points): from 24 s (bands at 18 k-points) to 42 s (bands at 42 k-points) on 16 vCPUs (AMD EPYC), summing to 2.4 min.", "Together these used 80 vCPU-minutes."]}}